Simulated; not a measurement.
{"formula": "KHg2", "space_group": "Imma", "property": "Bader charges", "method": {"name": "r²SCAN, with Bader's analysis of the density", "program": "our DFT code", "known_error": "In our tests on over 100 crystals, our DFT code's and VASP's mean charges of an element differed by 0.01 e in the median, and by about 0.3 e at most, in perchlorates, where our DFT code's match a calculation with all the electrons."}, "notes": ["A Bader charge is not an oxidation state: in a salt it's usually smaller, and in an alloy it also counts how the atoms share the space.", "Our own script averages the atoms' charges, and gives any maximum of the density on a bond between two like atoms of a non-metal or metalloid to those atoms.", "Electrons between the atoms, as in an electride, count as an atom's unless the density has a maximum there.", "The values leave out spin–orbit coupling."], "structure": {"cell": {"a": 5.268, "b": 8.032, "c": 9.007}, "sites": [["K", "4e", 0, 0.25, 0.0482], ["Hg", "8h", 0, 0.0552, 0.6638]], "relaxed_in": "r²SCAN", "starting_structure": "a measured one from the Crystallography Open Database"}, "values": {"mean_charges_e": {"K": 0.76, "Hg": -0.38}, "mean_basin_volumes_Å3": {"K": 22.6, "Hg": 36.3}}, "ground_state": {"method": "r²SCAN", "program": "our DFT code", "energy_above_hull_meV_per_atom": 0, "magnetic_order": "none"}, "run_times": {"this_property": ["Our DFT code, r²SCAN single point with Bader charges (6 atoms, 500 k-points): 20 s on 4 vCPUs (AMD EPYC)."]}}